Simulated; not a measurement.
{"material": "Zn0.67Mg0.33O with Se on 2.08% of the anion sites, stress-free", "series": ["Zn0.67Mg0.33O with n Se on anion sites, in a cell of 48 formula units, stress-free: the number n changes"], "method": "Plane-wave PAW DFT in our DFT code, with static nuclei, in a neutral periodic cell of 48 formula units, Zn32Mg16O47Se. Structures were searched with the learned potential PET-MAD, which also proposed the steps, and relaxed on r²SCAN+rVV10's forces at the k-point (¼, ¼, ¼). Values in r²SCAN, PBEsol and LDA are each relaxed again in that functional, on its own lattice, and HSE06's are single points on the r²SCAN+rVV10 structures. Energies, gaps and charges are taken on four k-points that include Γ, after a search for lower electronic states, which also tries spin in the main method, and in the others if the gap is narrow. A gap is between the last filled and the first empty level there, a defect's included. The smooth cutoff is centred at 570 eV, or 510 eV in HSE06. The cell's size and c/a are free, and it keeps its hexagonal or cubic shape. The cations are in one fixed quasi-random arrangement. Coordinations are Hoppe's effective ones, with their weighted bond lengths. PET-MAD tried each compensating vacancy or guest anion on each site in turn, separately in each stress-free phase. The layered structure is the wurtzite's own cell, relaxed with each column's mean buckling held at zero, so it needn't be a minimum. Rock salt and zinc blende have a quasi-random arrangement of their own. Two cells' levels are lined up by the mean electrostatic potential at their O atoms. There is no vibrational, surface or interface energy.", "known_errors": ["The checks against measurements give mean differences, for r²SCAN+rVV10 unless another method is named. Our marks were set beforehand. A value's is in brackets, and changes between compositions or stresses have to be within 50% of their size, with 80% going the right way.", "The lattice constant a, against AlScN and GaScN films: 0.8% off on 13 values (mark 1%); the changes are 31% off; 9 of 9 go the right way. This met our marks.", "The ratio c/a, against AlScN, AlBN, GaScN and ZnMgO films: 0.9% off on 20 values (mark 1.5%); the changes are 33% off; 12 of 12 go the right way. This met our marks.", "The HSE06 gap, against AlScN, AlBN, AlYN and ZnMgO films: 12% off on 13 values (mark 10%); the changes are 39% off; 7 of 8 go the right way. This missed our marks.", "The dopant's share past which rock salt is lower than wurtzite, against where it first appears in films: 33% off on 4 values (mark 25%). This missed our marks. It's 49% against 35 to 40% in AlScN, 37% against 58% in ZnMgO, and 19% against 30% in AlCrN.", "Other dopants weren't checked, nor the effects of vacancies or strain.", "VASP's r²SCAN+rVV10 differs by 1% on 7 energies (of 339 meV per formula unit on average).", "In undoped crystals, on 33 energies (of 350 meV per formula unit on average), the differences from the RPA are 3% for r²SCAN+rVV10, 5% for r²SCAN, 9% for PBEsol, 6% for LDA and 4% for HSE06.", "A doped cell's stress-free phases are searched twice, the second time harder. So a lower form may remain.", "Another quasi-random arrangement of the dopants changed 36 energies between phases by 5% on average, and 27 meV per formula unit at most."], "energy_over_the_wurtzite_phase_meV_per_formula_unit": {"layered hexagonal (held flat)": {"r²SCAN+rVV10": 64.9, "r²SCAN": 75.3, "PBEsol": 75.2, "LDA": 71.6, "HSE06": 87.9, "methods_agree_on_the_sign": "yes"}, "rock salt": {"r²SCAN+rVV10": 53.9, "r²SCAN": 102.0, "PBEsol": 104.1, "LDA": 84.6, "HSE06": 152.2, "methods_agree_on_the_sign": "yes"}, "zinc blende": {"r²SCAN+rVV10": 26.4, "r²SCAN": 26.8, "PBEsol": 22.7, "LDA": 21.9, "HSE06": 31.5, "methods_agree_on_the_sign": "yes"}}, "lowest_of_these": {"r²SCAN+rVV10": "wurtzite", "r²SCAN": "wurtzite", "PBEsol": "wurtzite", "LDA": "wurtzite", "HSE06": "wurtzite"}, "changes": {"from": "ZnO with Mg on 33.3% of the cation sites, stress-free", "the layered hexagonal (held flat) phase's energy over the wurtzite phase's, in meV per formula unit": {"r²SCAN+rVV10": 22.7, "r²SCAN": 21.6, "PBEsol": 19.9, "LDA": 21.7, "HSE06": 20.5, "methods_agree_on_the_sign": "yes"}, "the rock salt phase's energy over the wurtzite phase's, in meV per formula unit": {"r²SCAN+rVV10": 38.4, "r²SCAN": 37.0, "PBEsol": 31.2, "LDA": 33.8, "HSE06": 35.6, "methods_agree_on_the_sign": "yes"}, "the zinc blende phase's energy over the wurtzite phase's, in meV per formula unit": {"r²SCAN+rVV10": -2.0, "r²SCAN": -2.0, "PBEsol": -1.9, "LDA": -1.9, "HSE06": -2.1, "methods_agree_on_the_sign": "too close to tell"}, "the wurtzite phase's gap, in eV": {"r²SCAN+rVV10": -0.18, "r²SCAN": -0.19, "PBEsol": -0.18, "LDA": -0.2, "HSE06": -0.46, "methods_agree_on_the_sign": "yes"}, "the wurtzite phase's last filled and first empty levels, in eV": {"HSE06": [0.47, 0.0]}}, "phases": {"wurtzite": {"search": "PET-MAD relaxed 91 starts, of which 91 kept this phase, and r²SCAN+rVV10 refined 14.", "r²SCAN+rVV10": {"a_A": 3.254, "c_A": 5.179, "c_over_a": 1.591, "mean_u": 0.3834, "least_and_most_buckling_of_a_column_A": [0.4, 0.63], "volume_per_cation_site_A3": 23.75, "by_element": {"Zn": {"coordination": 3.9, "bond_A": 1.976, "bader_charge_e": 1.26}, "Mg": {"coordination": 4.0, "bond_A": 1.966, "bader_charge_e": 1.74}, "O": {"coordination": 4.0, "bond_A": 1.971, "bader_charge_e": -1.43}, "Se": {"coordination": 4.0, "bond_A": 2.343, "bader_charge_e": -0.93}}}, "r²SCAN": {"a_A": 3.263, "c_A": 5.196}, "PBEsol": {"a_A": 3.26, "c_A": 5.199}, "LDA": {"a_A": 3.22, "c_A": 5.138}, "gap_eV": {"r²SCAN+rVV10": 1.85, "r²SCAN": 1.88, "PBEsol": 1.3, "LDA": 1.39, "HSE06": 2.88}, "lowest_sites_found": [{"what": "Se", "bonded_sites": ["Zn", "Zn", "Zn", "Zn"]}]}, "layered hexagonal (held flat)": {"r²SCAN+rVV10": {"a_A": 3.45, "c_A": 4.393, "c_over_a": 1.273, "mean_u": 0.5, "least_and_most_buckling_of_a_column_A": [0.0, 0.0], "volume_per_cation_site_A3": 22.64, "by_element": {"Zn": {"coordination": 4.4, "bond_A": 2.033, "bader_charge_e": 1.29}, "Mg": {"coordination": 4.7, "bond_A": 2.031, "bader_charge_e": 1.74}, "O": {"coordination": 4.5, "bond_A": 2.031, "bader_charge_e": -1.45}, "Se": {"coordination": 4.9, "bond_A": 2.349, "bader_charge_e": -0.99}}}, "r²SCAN": {"a_A": 3.457, "c_A": 4.412}, "PBEsol": {"a_A": 3.454, "c_A": 4.422}, "LDA": {"a_A": 3.415, "c_A": 4.357}, "gap_eV": {"r²SCAN+rVV10": 1.82, "r²SCAN": 1.86, "PBEsol": 1.27, "LDA": 1.37, "HSE06": 2.86}, "last_filled_and_first_empty_levels'_shifts_from_the_wurtzite_phase_eV": {"HSE06": [0.12, 0.1]}}, "rock salt": {"search": "PET-MAD relaxed 91 starts, of which 91 kept this phase, and r²SCAN+rVV10 refined 5.", "r²SCAN+rVV10": {"a_A": 4.264, "volume_per_cation_site_A3": 19.38, "by_element": {"Zn": {"coordination": 5.8, "bond_A": 2.134, "bader_charge_e": 1.31}, "Mg": {"coordination": 6.0, "bond_A": 2.109, "bader_charge_e": 1.75}, "O": {"coordination": 5.9, "bond_A": 2.122, "bader_charge_e": -1.47}, "Se": {"coordination": 6.0, "bond_A": 2.342, "bader_charge_e": -0.86}}}, "r²SCAN": {"a_A": 4.276}, "PBEsol": {"a_A": 4.277}, "LDA": {"a_A": 4.224}, "gap_eV": {"r²SCAN+rVV10": 2.02, "r²SCAN": 2.02, "PBEsol": 1.31, "LDA": 1.51, "HSE06": 3.04}, "last_filled_and_first_empty_levels'_shifts_from_the_wurtzite_phase_eV": {"HSE06": [0.39, 0.56]}, "lowest_sites_found": [{"what": "Se", "bonded_sites": ["Zn", "Zn", "Zn", "Zn", "Zn", "Zn"]}]}, "zinc blende": {"search": "PET-MAD relaxed 91 starts, of which 91 kept this phase, and r²SCAN+rVV10 refined 9.", "r²SCAN+rVV10": {"a_A": 4.563, "volume_per_cation_site_A3": 23.75, "by_element": {"Zn": {"coordination": 3.9, "bond_A": 1.975, "bader_charge_e": 1.25}, "Mg": {"coordination": 4.0, "bond_A": 1.965, "bader_charge_e": 1.73}, "O": {"coordination": 4.0, "bond_A": 1.97, "bader_charge_e": -1.42}, "Se": {"coordination": 4.0, "bond_A": 2.339, "bader_charge_e": -0.9}}}, "r²SCAN": {"a_A": 4.575}, "PBEsol": {"a_A": 4.574}, "LDA": {"a_A": 4.518}, "gap_eV": {"r²SCAN+rVV10": 1.67, "r²SCAN": 1.7, "PBEsol": 1.14, "LDA": 1.22, "HSE06": 2.7}, "last_filled_and_first_empty_levels'_shifts_from_the_wurtzite_phase_eV": {"HSE06": [0.06, -0.12]}, "lowest_sites_found": [{"what": "Se", "bonded_sites": ["Zn", "Zn", "Zn", "Zn"]}]}}, "r²SCAN+rVV10_structure_of_the_wurtzite_phase": {"cell_A": [[9.762, 0.0, 0.0], [0.0, 11.273, 0.0], [0.0, 0.0, 10.357]], "fractional_positions": {"Zn": "0.0001 0.0000 0.9993; 0.1696 0.2426 0.0015; 0.0001 0.1647 0.2523; 0.0003 0.0013 0.5000; 0.1669 0.2539 0.4995; 0.0004 0.1707 0.7473; 0.1937 0.4028 0.7654; 0.9989 0.6698 0.2388; 0.1662 0.9176 0.2524; 0.9994 0.4988 0.4598; 0.0003 0.6962 0.7621; 0.1690 0.9233 0.7515; 0.3348 0.1662 0.2545; 0.5012 0.4162 0.2544; 0.5012 0.2500 0.5019; 0.3402 0.5036 0.0045; 0.4991 0.7500 0.0007; 0.5012 0.9156 0.2512; 0.4998 0.7477 0.5018; 0.4989 0.9111 0.7522; 0.8320 0.2426 0.0018; 0.6656 0.1647 0.2526; 0.6660 0.9980 0.5005; 0.8320 0.2524 0.4993; 0.6612 0.1626 0.7515; 0.8065 0.4020 0.7664; 0.6596 0.5030 0.0028; 0.8330 0.9168 0.2516; 0.6712 0.4985 0.5002; 0.8342 0.7492 0.5004; 0.6686 0.6663 0.7489; 0.8322 0.9253 0.7509", "Mg": "0.1693 0.4142 0.2358; 0.0001 0.5011 0.9918; 0.1690 0.7536 0.0024; 0.1629 0.7513 0.4994; 0.3338 0.0004 0.0027; 0.4995 0.2517 0.0019; 0.3341 0.9990 0.4994; 0.3380 0.1612 0.7503; 0.4998 0.4164 0.7488; 0.3345 0.6685 0.2535; 0.3310 0.4984 0.4990; 0.3311 0.6653 0.7493; 0.6663 0.9998 0.0003; 0.8300 0.4142 0.2352; 0.8309 0.7536 0.0001; 0.6662 0.6680 0.2518", "O": "0.9997 0.9990 0.1912; 0.1673 0.2450 0.1916; 0.0000 0.1685 0.4438; 0.1717 0.4144 0.4257; 0.0007 0.0028 0.6917; 0.1739 0.2433 0.6918; 0.0005 0.1667 0.9393; 0.1732 0.4135 0.9552; 0.9998 0.4993 0.1859; 0.1706 0.7515 0.1915; 0.9990 0.6715 0.4300; 0.1668 0.9178 0.4429; 0.1709 0.7584 0.6910; 0.0002 0.6735 0.9509; 0.1683 0.9188 0.9430; 0.3343 0.0000 0.1932; 0.5002 0.2504 0.1922; 0.3342 0.1660 0.4452; 0.5003 0.4167 0.4454; 0.3374 0.9986 0.6897; 0.4989 0.2505 0.6942; 0.3374 0.1646 0.9405; 0.4995 0.4158 0.9389; 0.3367 0.5028 0.1947; 0.5001 0.7494 0.1927; 0.3300 0.6662 0.4444; 0.4996 0.9146 0.4423; 0.3392 0.4996 0.6900; 0.4991 0.7464 0.6929; 0.3317 0.6678 0.9405; 0.4994 0.9169 0.9439; 0.6662 0.9994 0.1906; 0.8330 0.2450 0.1918; 0.6661 0.1651 0.4432; 0.8282 0.4133 0.4253; 0.6619 0.9984 0.6919; 0.8268 0.2434 0.6913; 0.6630 0.1653 0.9430; 0.8272 0.4132 0.9555; 0.6636 0.5027 0.1926; 0.8290 0.7517 0.1891; 0.6673 0.6660 0.4423; 0.8338 0.9172 0.4424; 0.6614 0.4997 0.6916; 0.8292 0.7595 0.6923; 0.6670 0.6680 0.9414; 0.8323 0.9189 0.9420", "Se": "0.9994 0.4999 0.6884"}}, "run_times": ["one phase's search with PET-MAD, and its r²SCAN+rVV10 relaxations in our DFT code, 6 runs (96 atoms): 190 to 661 s each on 8 vCPUs (AMD EPYC 9755, Intel Xeon).", "one route's r²SCAN+rVV10 relaxations and elastic bands in our DFT code, with starts and steps from PET-MAD (96 atoms): 776 s on 8 vCPUs (AMD EPYC 9755).", "r²SCAN+rVV10 single points in our DFT code, with a search for lower electronic states and Bader charges (96 atoms): 857 s on 8 vCPUs (AMD EPYC 9755).", "the phases, bands and saddle relaxed again in r²SCAN, in our DFT code, with steps from PET-MAD (96 atoms): 573 s on 8 vCPUs (AMD EPYC 9755).", "r²SCAN single points in our DFT code, with a search for lower electronic states (96 atoms): 162 s on 8 vCPUs (AMD EPYC 9755).", "the phases, bands and saddle relaxed again in PBEsol, in our DFT code, with steps from PET-MAD (96 atoms): 396 s on 8 vCPUs (AMD EPYC 9755).", "PBEsol single points in our DFT code, with a search for lower electronic states (96 atoms): 136 s on 8 vCPUs (AMD EPYC 9755).", "the phases, bands and saddle relaxed again in LDA, in our DFT code, with steps from PET-MAD (96 atoms): 458 s on 8 vCPUs (AMD EPYC 9755).", "LDA single points in our DFT code, with a search for lower electronic states (96 atoms): 106 s on 8 vCPUs (AMD EPYC 9755).", "HSE06 single points in our DFT code, with a search for lower electronic states (96 atoms): 58 s on one H100."]}